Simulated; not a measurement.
{"step": "Al(CH3CH(CH2)CH3)(Cp)* → Al(CH3CH(CH2)CH3)* + (Cp)*", "abbreviations": {"CH3CH(CH2)CH3": "isobutyl, C4H9", "Cp": "cyclopentadienyl, C5H5"}, "face": "Al₃Sc(111)", "about": "Part of a network of reactions for the thermal atomic layer deposition of Al3Sc on itself. The slab was cut from the crystal at rev-vdW-DF2's lattice (a = 4.094 Å), and is 7.3 Å thick, with its lowest 50% of atoms held and Al and Sc outermost. In rev-vdW-DF2 it had the lowest surface energy of 9 endings of 5 low-index faces that aren't polar, each in its smallest cell, at chemical potentials midway between those of the film's equilibria with its two neighbouring solids. In rev-vdW-DF2's tests of this slab with Cl, CO and an adatom, a finer k-mesh than the energies' moved an energy of adsorption by up to 0.03 eV (2.3%), a wider cell (where the site was the same) by 0.04 eV (2.8%), and more held layers by 0.11 eV (7.6%), where the percentages are of those energies' mean size.", "method": "Plane-wave PAW DFT in our DFT code. rev-vdW-DF2 made the structures and vibrations, from starts that learned potentials proposed, and r²SCAN+rVV10, optB88-vdW and RPBE are single points on those structures. optB88-vdW is close kin to rev-vdW-DF2, so their agreement shows little, and RPBE has no dispersion, so it binds large fragments too weakly. A star marks what is adsorbed. Each fragment is alone in its cell on a clean face, where a film that grows is crowded and rough. Energies are electronic, with no zero-point energy unless they say so. The slab is Al84Sc28, with its lowest 56 atoms held, in a cell of 2.03 nm² by 27.5 Å, with a dipole correction. Its k-mesh is 2×2 shifted for structures and 2×2 shifted for energies, which are extrapolated from a Gaussian smearing of 0.2 eV. Each energy had a search for lower electronic states. rev-vdW-DF2's also tested for a magnet, and the other methods have spin only where it found one. Wavenumbers are with the slab held still, so by the reduced mass the stretch of a bond to one of its atoms is too low, by up to about half where that atom is much the lighter. Reactants and products are each at their lowest found, and apart, from runs that aren't among those timed here. Atoms count as bonded within 1.22 times the sum of their covalent radii plus 0.1 Å, and hollows of different stacking aren't told apart.", "search": "The learned potential PET-MAD began 32 scans, and refined the lowest, which it also tried at 24 other places. Another learned potential climbed from 32 copies of the lowest tops. DFT tried 3 of the lowest paths, and a lower one may exist. Moves between sites and conformers are taken to be faster than the step. One calculator jumped between all these structures, which is the likely cause of any warning on its trajectory's energy.", "known_errors": ["Against 15 barriers of small molecules on Ru, Rh, Ir and NiAl, derived from measurements (three are those of functionals that match molecular beams, one of them RPBE), the mean absolute error was 0.41 eV (46% of the mean size) in rev-vdW-DF2, 0.50 (55%) in r²SCAN+rVV10, 0.35 (39%) in optB88-vdW and 0.16 (18%) in RPBE. On average rev-vdW-DF2 put the 7 from the gas 0.56 eV (77%) too low, the 5 splittings on the surface 0.29 eV (31%) too low and the 3 recombinations 0.28 eV (22%) too high. In rev-vdW-DF2, 29 differences between them of over 0.2 eV (0.87 on average) were 58% off, and 86% had the right sign. So rev-vdW-DF2 missed our pass mark (0.2 eV and 25%, with differences under 50% off and 85% right in sign). RPBE met it. Trends between faces are barely tested. No measured case had a halogen, a precursor or a large ligand, or was on Mo or a silicide.", "In all 26 whole reactions that were checked against tabulated enthalpies (of metal halides, carbonyls and RuO₄), all four methods put the way from the gaseous precursor to the film too far uphill, by a mean 1.6 to 1.9 eV a molecule (47% to 57% of the mean size). Their spread doesn't show this error, and how it's shared among the steps is unknown.", "A random 162 steps were searched again on PET-MAD alone, about three times as hard and from another seed. In rev-vdW-DF2 its top was over 0.1 eV lower (about 14% of a typical barrier) in 24, and that much higher in 11. Only 10 of the lower ones were converged saddles that lead to the products, and those were at most 0.5 eV lower.", "As a test of the program alone, VASP made r²SCAN+rVV10 single points on the same structures for 1099 steps of smaller fragments without spin. Its barriers differed from our DFT code's by a mean 0.004 eV (0.6% of their mean size), and by at most 0.03."], "outcome": "The top is a saddle that was converged on DFT's forces, with a negative curvature along its mode. DFT relaxations from its two sides gave the structures before and after it. Those could stop at 0.05 eV/Å, so either may be a shelf and no true minimum.", "top_above_the_reactants_eV": {"rev-vdW-DF2": 0.16, "r²SCAN+rVV10": 0.12, "optB88-vdW": 0.18, "RPBE": 0.15, "range": "0.06 eV, 39% of their mean size (0.06 eV without RPBE)"}, "reaction_energy_eV": {"rev-vdW-DF2": -0.95, "r²SCAN+rVV10": -1.02, "optB88-vdW": -0.9, "RPBE": -0.95, "range": "0.12 eV, 13% of their mean size (0.12 eV without RPBE)", "signs": "agree"}, "rates": {"about": "By transition-state theory, at kT/h over the highest in free energy of the top and the two sides, with no tunnelling, diffusion or count of equivalent paths. Where two fragments meet, a constant is per site, and is to be multiplied by both coverages. The adsorbate's atoms vibrate harmonically on a rigid slab, with imaginary modes and those under 50 cm⁻¹ raised to that, which understates the entropy of what is loosely bound.", "°C": [200, 300, 400], "forward": {"rev-vdW-DF2_zero_point_change_to_the_top_eV": 0.0, "rev-vdW-DF2_prefactor_over_the_top_at_300_°C_per_s": "2.5e+12", "log10_rate_constant_per_s": {"rev-vdW-DF2": [10.6, 10.9, 11.2], "r²SCAN+rVV10": [11.1, 11.4, 11.5], "optB88-vdW": [10.4, 10.8, 11.0], "RPBE": [10.8, 11.1, 11.3], "range": [0.7, 0.6, 0.5], "range_without_RPBE": [0.7, 0.6, 0.5]}}, "backward": {"rev-vdW-DF2_zero_point_change_to_the_top_eV": -0.03, "rev-vdW-DF2_prefactor_over_the_top_at_300_°C_per_s": "3.1e+12", "log10_rate_constant_per_s": {"rev-vdW-DF2": [1.0, 3.0, 4.4], "r²SCAN+rVV10": [0.7, 2.8, 4.2], "optB88-vdW": [1.3, 3.3, 4.6], "RPBE": [1.1, 3.1, 4.6], "range": [0.6, 0.5, 0.4], "range_without_RPBE": [0.6, 0.5, 0.4]}}}, "in_rev-vdW-DF2": {"apart": {"Al(CH3CH(CH2)CH3)(Cp)*": "Al to 2 Al and 1 Sc; C to 1 Sc", "Al(CH3CH(CH2)CH3)*": "Al to 3 Al", "(Cp)*": "C to 1 Sc (×5)"}, "along_the_path": {"before": {"eV_against_the_top_on_the_structures_mesh": -0.03, "parting_Al1–C15_Å": 2.25, "bonded": "Al to 3 Al; C to 1 Sc"}, "top": {"eV_against_the_top_on_the_structures_mesh": 0.0, "parting_Al1–C15_Å": 2.35, "bonded": "Al to 3 Al; C to 1 Sc"}, "after": {"eV_against_the_top_on_the_structures_mesh": -0.74, "parting_Al1–C15_Å": 3.43, "bonded": "Al to 3 Al; C to 1 Sc (×5)"}}, "at_the_top": {"bonds_to_the_slab_Å": {"Al1–Al(s)": [2.59, 2.64, 2.92], "C21–Sc(s)": [2.53]}, "own_bonds_Å": {"Al1–C2": 2.01, "C2–C5": 1.54, "C5–C7": 1.53, "C5–C11": 1.53, "Al1–C15": 2.35, "Al1–C17": 2.45, "C15–C17": 1.43, "C17–C19": 1.42, "C19–C21": 1.42, "C15–C23": 1.43, "C21–C23": 1.41}, "bader_charge_e": "not given, as its basins were doubtful", "work_function_eV": {"clean": 4.43, "with_it": 4.1}, "d_band_centre_of_the_bonded_atoms_when_clean_eV": 1.96, "largest_move_of_a_slab_atom_Å": 0.39, "wavenumbers_cm-1": "23i 38 40 60 65 74 88 110 119 150 182 204 218 244 247 282 348 382 411 577 596 606 652 705 718 742 800 807 814 835 839 912 917 941 985 993 1002 1038 1043 1048 1108 1142 1150 1189 1235 1295 1300 1318 1328 1340 1358 1382 1406 1412 1416 1439 1444 1463 2823 2868 2884 2892 2928 2930 2989 2993 3006 3086 3099 3113 3129 3133", "structure_Å": "Al1 0.00 0.00 1.92; C2 -0.60 1.36 3.27; H3 -0.58 2.35 2.76; H4 0.18 1.42 4.05; C5 -1.97 1.20 3.95; H6 -1.96 0.28 4.56; C7 -2.24 2.37 4.90; H8 -3.20 2.25 5.43; H9 -1.45 2.47 5.65; H10 -2.29 3.32 4.33; C11 -3.13 1.07 2.95; H12 -3.02 0.17 2.32; H13 -4.11 0.99 3.46; H14 -3.18 1.98 2.31; C15 0.03 -1.82 3.41; H16 -0.83 -1.37 3.92; C17 1.38 -1.34 3.44; H18 1.73 -0.42 3.90; C19 2.21 -2.36 2.92; H20 3.29 -2.33 2.86; C21 1.39 -3.48 2.62; H22 1.74 -4.48 2.35; C23 0.04 -3.14 2.88; H24 -0.82 -3.81 2.83; Al(s) 1.71 0.07 -0.09; Al(s) -1.21 -0.97 -0.16; Al(s) -0.56 1.97 -0.16; Sc(s) 1.07 -2.79 0.20"}}, "notes": ["Whatever has over nine atoms other than H is in a wider cell than the rest. Each energy is taken against its own cell's clean slab."], "run_times": ["a search for a fragment's poses with the learned potential PET-MAD (136 atoms): 1,345 s on 16 vCPUs (AMD EPYC).", "a search for a step's saddles with the learned potential PET-MAD (136 atoms): 1,946 s on 16 vCPUs (AMD EPYC).", "rev-vdW-DF2 search for a saddle and its ends in our DFT code, with the learned potential PET-MAD choosing the steps, 2 runs (136 atoms): 559 to 1,597 s each on 16 vCPUs (AMD EPYC, Intel Xeon).", "rev-vdW-DF2 relaxation of a slab in our DFT code (112 atoms): 53 s on 16 vCPUs (AMD EPYC).", "rev-vdW-DF2 single point on a slab in our DFT code, with a search for lower electronic states, 3 runs (112 to 136 atoms): 47 to 405 s each on 16 vCPUs (AMD EPYC).", "r²SCAN+rVV10 single point on a slab in our DFT code, with a search for lower electronic states, 2 runs (112 to 136 atoms): 153 to 203 s each on 16 vCPUs (AMD EPYC, Intel Xeon).", "optB88-vdW single point on a slab in our DFT code, with a search for lower electronic states, 2 runs (112 to 136 atoms): 37 to 60 s each on 16 vCPUs (AMD EPYC).", "RPBE single point on a slab in our DFT code, with a search for lower electronic states, 2 runs (112 to 136 atoms): 37 to 65 s each on 16 vCPUs (AMD EPYC, Intel Xeon).", "searches for saddles and their ends with a learned potential, and not DFT (136 atoms): 23 s on one shared H100.", "rev-vdW-DF2 force constants of an adsorbate by finite differences in our DFT code, 4 runs (136 atoms): 1,037 to 1,953 s each on 16 vCPUs (AMD EPYC, Intel Xeon)."]}